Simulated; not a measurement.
{"formula": "Ni2SiO4", "space_group": "Fd-3m", "property": "the elastic constants, and the bulk, shear and Young's moduli", "method": {"name": "small strains, starting from the crystal as relaxed in RPBE", "program": "our DFT code", "run_in": "RPBE", "as_run": ["Our DFT code strained the relaxed crystal, in RPBE."], "in_general": "The cell is strained slightly along each independent direction, its atoms are relaxed, and the elastic constants are read from the stresses, in the ground state's own method and magnetic order. The moduli are Hill's means for a dense polycrystal at 0 K. They say how a perfect crystal gives at first, and nothing of when it yields or breaks. Our DFT code, VASP or ABINIT gives the forces and stresses, and our own scripts fit the constants to them. Outside our DFT code they also relax the atoms, and they correct VASP's stress for its cutoff."}, "notes": ["Our DFT code strained the relaxed crystal, in RPBE."], "values": {"bulk_modulus_in_GPa": 180, "shear_modulus_in_GPa": 82, "Young's_modulus_in_GPa": 214}, "structure": {"origin_choice": 2, "cell": {"a": 8.201}, "sites": [["Ni", "16c", 0, 0, 0], ["Si", "8b", 0.375, 0.375, 0.375], ["O", "32e", 0.2566, 0.2566, 0.2566]], "relaxed_in": "RPBE", "starting_structure": "a measured one from the Crystallography Open Database"}, "notes_on_the_results": {"notes": ["Elastic constants in GPa (atoms relaxed under strains of about 1%, averaged over magnetic domains): C₁₁ = 290, C₁₂ = 125, C₄₄ = 82.1.", "A polycrystal, by Hill's mean: bulk modulus 180 GPa, shear modulus 82.4 GPa, Young's modulus 214 GPa, Poisson's ratio 0.30."]}, "run_times": {"this_calculation": ["Our DFT code, RPBE relaxation in a fixed cell for the elastic constants, 5 runs (28 atoms, 64 k-points, spin-polarised): from 10 s (1 step) to 84 s (5 steps) on 16 vCPUs, summing to 3.1 min."]}}